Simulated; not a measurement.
{"formula": "C6H5Ag2BrO5S", "space_group": "P2_1/c", "property": "spin–orbit splittings at the band edges", "method": {"name": "r²SCAN with spin–orbit coupling", "program": "dft", "known_error": "In our tests on 11 semiconductors with no atom heavier than tellurium, r²SCAN's split-off energies were typically 5% under the measured ones (in Carrier and Wei, arXiv:cond-mat/0403409), while its gaps are usually too narrow, and its spin splittings have had only one test against measurement (Sakano et al., arXiv:1205.3005)."}, "notes": ["The bands, and so the gap, were made self-consistent with spin–orbit coupling, with no atom moved.", "The crystal has an inversion, which with time reversal keeps every level twofold, so no band's spins are split.", "Coordinates of k are in the reciprocal axes of the conventional cell.", "The remaining notes are on the crystal's structure and ground state.", "r²SCAN+rVV10 puts Cu's and Ag's filled d levels too high, so such a compound's gap is typically 0.6 to 1.1 eV too narrow, and can close."], "values": {"r²SCAN_gap_without_the_coupling_eV": 2.77, "r²SCAN_gap_with_the_coupling_eV": 2.77, "valence_top_at": "Γ", "conduction_bottom_at": "zone-boundary point k = (0.5, 0, 0)", "valence_spin_splitting_meV": 0, "valence_spin_splitting_coefficient_α_eV_Å": 0, "conduction_spin_splitting_meV": 0, "conduction_spin_splitting_coefficient_α_eV_Å": 0}, "structure": {"cell": {"a": 9.559, "b": 10.936, "c": 9.271, "beta": 102.21}, "sites": [["Ag", "4e", 0.0666, 0.1373, 0.4508], ["Ag", "4e", 0.2558, 0.6135, 0.891], ["H", "4e", 0.0052, 0.6958, 0.3659], ["H", "4e", 0.1336, 0.6623, 0.6243], ["H", "4e", 0.3721, 0.0339, 0.0322], ["H", "4e", 0.4596, 0.7213, 0.3721], ["H", "4e", 0.459, 0.1512, 0.6204], ["C", "4e", 0.0207, 0.6393, 0.5917], ["C", "4e", 0.0447, 0.0811, 0.8035], ["C", "4e", 0.0522, 0.1606, 0.0534], ["C", "4e", 0.1883, 0.0433, 0.8541], ["C", "4e", 0.1946, 0.123, 0.0961], ["C", "4e", 0.2623, 0.0642, 0.9983], ["O", "4e", 0.0266, 0.5627, 0.8327], ["O", "4e", 0.1952, 0.6344, 0.1672], ["O", "4e", 0.2971, 0.061, 0.6203], ["O", "4e", 0.4194, 0.5667, 0.3236], ["O", "4e", 0.4675, 0.6967, 0.916], ["S", "4e", 0.2819, 0.5299, 0.234], ["Br", "4e", 0.297, 0.1512, 0.2929]], "relaxed_in": "r²SCAN+rVV10", "starting_structure": "a measured one from the Crystallography Open Database"}, "ground_state": {"method": "r²SCAN+rVV10", "program": "dft", "energy_above_hull_meV_per_atom": 287, "magnetic_order": "none"}, "notes_on_the_results": {"notes": ["Without the coupling, neither edge is a threefold level that lies clear of the other bands, so no split-off energy is given.", "The remaining notes are on the crystal's structure and ground state.", "Its volume ends 7% smaller than in the measured structure from which it began. The calculation leaves out thermal and zero-point expansion."]}, "run_times": {"this_property": ["r²SCAN single point, 2 runs (80 atoms): 9 s (12 k-points) and 26 s (40 k-points) on 16 vCPUs (AMD EPYC).", "r²SCAN single point with band energies, 2 runs (80 atoms, 12 k-points): 23 s (bands at 12 k-points) and 30 s (bands at 55 k-points) on 16 vCPUs.", "r²SCAN+SOC single point with band energies (80 atoms, 12 k-points, with a search for the band edges over many further k-points): 55 s on 16 vCPUs (AMD EPYC).", "Together these used 38 vCPU-minutes."]}}